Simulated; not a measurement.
{"formula": "EuMgZn", "space_group": "P-62m", "property": "relaxed structure and formation energy", "method": {"name": "r²SCAN", "program": "dft", "known_error": "On alloys and other crystals with few anions or none in our tests, it missed measured formation enthalpies by 0.05 eV per atom and volumes by 1.5% on average. Its competing phases and elements may have used any of our builds. Put on one zero, their energies agreed within 0.13 meV per atom in nine of ten, but about one magnetic run in fifty ended in another state."}, "notes": ["A learned potential took the relaxation's first steps, and DFT finished it. No distortion of lower symmetry was looked for, except any that an order of spins or orbitals brings, so the crystal may be unstable against one.", "The hull is built from a list of measured and predicted phases of these elements, in the same method. Most of those were relaxed by a learned potential and then loosely by DFT, which in a few left the potential's cell as it was.", "The states at the Fermi level are averaged over about 0.1 eV.", "A label such as Zn1 counts that element's sites, in the structure's order.", "Our list of phases has no other structure of this formula, so none was compared.", "r²SCAN puts Eu's filled 4f levels too high, which narrows the gap of a compound of divalent Eu or closes it, and its volume can be 5% too small.", "r²SCAN can choose the wrong magnetic order in a metal."], "structure": {"cell": {"a": 7.56, "c": 4.594}, "sites": [["Eu", "3f", 0.417, 0, 0], ["Mg", "3g", 0.763, 0, 0.5], ["Zn", "1a", 0, 0, 0], ["Zn", "2d", "1/3", "2/3", 0.5]], "relaxed_in": "r²SCAN", "before_relaxation": {"source": "a calculated one from the Alexandria database", "space_group": "P-62m", "cell": {"a": 7.732, "c": 4.483}, "sites": [["Eu", "3f", 0.4152, 0, 0], ["Mg", "3g", 0.7615, 0, 0.5], ["Zn", "1a", 0, 0, 0], ["Zn", "2d", "1/3", "2/3", 0.5]]}}, "values": {"formation_energy_eV_per_atom": -0.222, "energy_above_hull_meV_per_atom": 2, "cohesive_energy_eV_per_atom": 2.01, "band_gap_eV": 0.0, "states_at_fermi_level_per_eV_per_atom": 0.9, "unenhanced_sommerfeld_coefficient_mJ_per_K2_per_mol_of_atoms": 2.13, "density_g_per_cm3": 5.29, "volume_Å3_per_atom": 25.27, "magnetic_order": "ferromagnetic", "kind_of_order_is_decided_in_this_method": true, "net_moment_μB_per_formula_unit": 7.79, "dimensions_of_bonding": 3, "is_polar": false, "nearest_neighbours_Å": {"Mg–Zn": 2.91, "Eu–Zn": 3.15}, "neighbours": {"Eu": "5 Zn (1 at 3.15 and 4 at 3.23 Å), 6 Mg (2 at 3.48 and 4 at 3.57 Å) and 4 Eu at 3.93 Å", "Mg": "4 Zn (2 at 2.91 and 2 at 2.95 Å), 2 Mg at 3.10 Å and 6 Eu (2 at 3.48 and 4 at 3.57 Å)", "Zn1": "6 Mg at 2.91 Å and 3 Eu at 3.15 Å", "Zn2": "3 Mg at 2.95 Å and 6 Eu at 3.23 Å"}, "lowest_mixture_of_other_formulas": [{"formula": "EuMg2", "space_group": "P6_3/mmc", "share_of_atoms": 0.5, "formation_energy_eV_per_atom": -0.125, "structure_is_from": "the Materials Project"}, {"formula": "EuZn2", "space_group": "Imma", "share_of_atoms": 0.5, "formation_energy_eV_per_atom": -0.324, "structure_is_from": "the Materials Project"}], "energy_above_that_mixture_meV_per_atom": 2}, "notes_on_the_results": {"notes": ["The formation energy is relative to distorted bcc Eu (antiferromagnetic in r²SCAN), hcp Mg and hcp Zn."]}, "run_times": {"relaxation_and_ground_state": ["The learned potential PET-OMat, first guess at the structure, which DFT may not use (9 atoms): 9 s on 4 vCPUs (AMD EPYC).", "r²SCAN single point, 9 runs (spin-polarised): from 9 s (9 atoms, 54 k-points) to 31 s (9 atoms, 539 k-points) on 4 vCPUs (AMD EPYC), summing to 3.0 min.", "r²SCAN single point, 9 runs (spin-polarised): from 20 s (18 atoms, 135 k-points, light settings) to 2.0 min (18 atoms, 288 k-points) on 16 vCPUs (Intel Xeon), summing to 6.5 min.", "r²SCAN relaxation, 5 runs (spin-polarised): from 24 s (9 atoms, 200 k-points, 4 steps) to 3.2 min (18 atoms, 288 k-points, 5 steps) on 16 vCPUs, summing to 7.8 min.", "r²SCAN single point with band energies (9 atoms, 576 k-points, bands at 108 k-points, spin-polarised): 23 s on 16 vCPUs (AMD EPYC).", "Together these used 4.1 vCPU-hours."]}}